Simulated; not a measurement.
{"formula": "Cs3CdCl5", "space_group": "I4/mcm", "property": "Seebeck coefficient against doping and temperature", "of": {"carriers": "holes"}, "method": {"name": "Boltzmann equation at a constant relaxation time, on HSE06's bands with spin–orbit coupling, as our own script fitted them to its levels and r²SCAN's", "program": "The DFT code and BoltzTraP2 26.3.1", "known_error": "In our only tests with gaps over 1 eV in r²SCAN, on three oxides and TiCoSb, whose gaps reach 2.2 eV, it fell short of all 14 measured coefficients, typically by a third."}, "notes": ["BoltzTraP2 interpolated the bands from 69 k-points that symmetry leaves distinct, and misses further points near the edges by about 2 meV.", "Each mass is that of one parabolic band with as many holes and the same conductivity or Seebeck coefficient.", "While one sign of carrier conducts, the coefficient depends on how the relaxation time changes with energy, and not on its length. The second set of values has scattering in proportion to the density of states, which in doped crystals missed measurements by more, nearly always falling short, and sometimes had the wrong sign.", "Doping only moves the Fermi level in the static crystal's bands, which is crude at 10²¹ per cm³. Phonon drag and polarons are left out, and whether the crystal can be so doped or so heated isn't calculated.", "The remaining notes are on the crystal's structure and ground state.", "The gap of a halide in r²SCAN+rVV10 is typically 25 to 35% too narrow, by our tests."], "caution": "Some of these results are doubtful; see the notes after them.", "values": {"net_doping_per_cm3": [1e+18, 1e+19, 1e+20, 1e+21], "seebeck_coefficient_microvolt_per_K": {"300 K": [761, 563, 364, 160], "600 K": [789, 590, 391, 188], "900 K": [807, 608, 409, 207]}, "seebeck_coefficient_with_scattering_by_density_of_states_microvolt_per_K": {"300 K": [731, 533, 338, 154], "600 K": [781, 582, 384, 182], "900 K": [803, 604, 406, 204]}, "seebeck_coefficient_by_axis_microvolt_per_K": {"a": {"300 K": [760, 561, 362, 157], "600 K": [783, 585, 386, 181], "900 K": [801, 603, 404, 201]}, "c": {"300 K": [835, 637, 444, 280], "600 K": [889, 691, 492, 288], "900 K": [876, 677, 478, 273]}}, "conductivity_over_relaxation_time_1e18_per_ohm_m_s": {"300 K": [0.0056, 0.056, 0.56, 5.2], "600 K": [0.0039, 0.039, 0.39, 3.5], "900 K": [0.0028, 0.028, 0.28, 2.6]}, "conductivity_over_relaxation_time_by_axis_1e18_per_ohm_m_s": {"a": {"300 K": [0.0082, 0.082, 0.82, 7.6], "600 K": [0.0055, 0.055, 0.55, 5.0], "900 K": [0.0039, 0.039, 0.39, 3.5]}, "c": {"300 K": [0.00036, 0.0036, 0.036, 0.36], "600 K": [0.00058, 0.0058, 0.058, 0.62], "900 K": [0.00062, 0.0062, 0.062, 0.64]}}, "fermi_level_below_the_valence_band_top_eV": {"300 K": [-0.17, -0.11, -0.05, 0.02], "600 K": [-0.39, -0.27, -0.15, -0.02], "900 K": [-0.63, -0.45, -0.27, -0.08]}, "conductivity_mass_in_electron_masses": {"300 K": [5.0, 5.0, 5.1, 5.4], "600 K": [7.3, 7.3, 7.3, 8.0], "900 K": [10, 10, 10, 11]}, "seebeck_mass_in_electron_masses": {"300 K": [8.0, 7.9, 7.9, 6.7], "600 K": [4.9, 4.9, 4.9, 4.3], "900 K": [3.8, 3.8, 3.7, 3.4]}, "highest_power_factor_over_relaxation_time_1e10_W_per_m_K2_s": {"300 K": 14, "600 K": 13, "900 K": 11}, "doping_at_that_power_factor_per_cm3": {"300 K": 7e+20, "600 K": 9e+20, "900 K": 1e+21}, "seebeck_coefficient_at_that_power_factor_microvolt_per_K": {"300 K": 192, "600 K": 198, "900 K": 207}, "gap_of_these_bands_eV": 4.95}, "structure": {"cell": {"a": 9.035, "c": 15.183}, "sites": [["Cs", "4a", 0, 0, 0.25], ["Cs", "8h", 0.156, 0.656, 0], ["Cd", "4b", 0, 0.5, 0.25], ["Cl", "4c", 0, 0, 0], ["Cl", "16l", 0.1532, 0.6532, 0.3479]], "relaxed_in": "r²SCAN+rVV10", "starting_structure": "a calculated one from the Materials Cloud three-dimensional crystals database, as copied in the data set Massive Atomic Diversity"}, "ground_state": {"method": "r²SCAN+rVV10", "program": "dft", "energy_above_hull_meV_per_atom": 28, "magnetic_order": "none"}, "notes_on_the_results": {"notes": ["The holes are so heavy that they may hop rather than move in bands, which the calculation assumes.", "The bands are r²SCAN's, corrected by a fit to HSE06's own levels at 34 k-points. Near the edges the fit misses a point that is left out of it by about 1 meV, on average.", "The bands have a gap of 4.95 eV, against a gap of 4.16 eV in r²SCAN with spin–orbit coupling.", "Within 0.3 eV of their top, the valence bands have maxima at Γ (one valley), at the zone-boundary point k = (0.5, 0.5, 0) (one valley, 0.03 eV lower), at Γ (one valley, 0.04 eV lower), at the zone-boundary point k = (0, 0, 1) (one valley, 0.11 eV lower) and further off at other points. Here k is in the reciprocal axes of the conventional cell. Valleys with a barrier of under 15 meV between them count as one.", "The values without an axis are for grains of all orientations side by side. It can conduct under 5% as well along c as it does at best, so the coefficient there is of little use.", "The highest power factor is sought among the dopings of 10¹⁷ to 10²¹ per cm³ that give the coefficient the carriers' own sign, and leave the Fermi level within 0.5 eV of the gap. At 900 K it is still rising at one of those limits."]}, "run_times": {"this_property": ["r²SCAN single point, 2 runs (18 atoms): 10 s (16 k-points) and 22 s (75 k-points) on 4 vCPUs (AMD EPYC).", "r²SCAN single point with band energies (18 atoms, 16 k-points, bands at 37 k-points): 17 s on 16 vCPUs (AMD EPYC).", "r²SCAN single point with band energies (18 atoms, 16 k-points, bands at 17 k-points): 17 s on 4 vCPUs (AMD EPYC).", "r²SCAN+SOC single point with band energies, 5 runs (18 atoms, 16 k-points): from 10 s (bands at 8 k-points) to 82 s (bands at 61 k-points) on 16 vCPUs, summing to 2.3 min.", "Gaussian-process model of a hybrid's correction to the bands, 3 runs: 1 to 2 s each on 4 vCPUs (Intel Xeon), summing to 4 s.", "HSE06+SOC single point with band energies, 3 runs (18 atoms, 2×2×2 k-mesh, light settings): from 72 s to 3.8 min (both of those: bands at 9 k-points) on 32 vCPUs, summing to 8.3 min.", "BoltzTraP2, band interpolation and Boltzmann transport (18 atoms, 14 bands, 69 irreducible k-points): 4 s on 4 vCPUs (AMD EPYC).", "BoltzTraP2, band interpolation and search for valleys (18 atoms, 14 bands, 69 irreducible k-points): 2 s on 4 vCPUs (Intel Xeon).", "Together these used 5.2 vCPU-hours."]}}